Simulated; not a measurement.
{"formula": "La2Pt4Zn3Sn", "space_group": "P-4m2", "property": "Bader charges", "method": {"name": "r²SCAN, with Bader's analysis of the density", "program": "our DFT code", "known_error": "In our tests on over 100 crystals, our DFT code's and VASP's mean charges of an element differed by 0.01 e in the median, and by about 0.3 e at most, in perchlorates, where our DFT code's match a calculation with all the electrons."}, "notes": ["Sites are numbered by element in the order of the structure's list, and are given only where an element's atoms differ by 0.05 e or more.", "A Bader charge is not an oxidation state: in a salt it's usually smaller, and in an alloy it also counts how the atoms share the space.", "Our own script averages the atoms' charges, and gives any maximum of the density on a bond between two like atoms of a non-metal or metalloid to those atoms.", "Electrons between the atoms, as in an electride, count as an atom's unless the density has a maximum there.", "The values leave out spin–orbit coupling."], "structure": {"cell": {"a": 4.361, "c": 10.561}, "sites": [["La", "2g", 0, 0.5, 0.2372], ["Pt", "1a", 0, 0, 0], ["Pt", "1b", 0.5, 0.5, 0], ["Pt", "2g", 0, 0.5, 0.642], ["Zn", "1c", 0.5, 0.5, 0.5], ["Zn", "2g", 0, 0.5, 0.8765], ["Sn", "1d", 0, 0, 0.5]], "relaxed_in": "r²SCAN", "starting_structure": "a calculated one from the Alexandria database"}, "values": {"mean_charges_e": {"La": 1.7, "Pt": -1.21, "Zn": 0.33, "Sn": 0.47}, "charges_of_unlike_sites_e": {"Pt1": -0.92, "Pt2": -0.93, "Pt3": -1.49}, "mean_basin_volumes_Å3": {"La": 21.5, "Pt": 24.5, "Zn": 13.4, "Sn": 19.6}}, "ground_state": {"method": "r²SCAN", "program": "our DFT code", "energy_above_hull_meV_per_atom": 46, "magnetic_order": "none"}, "run_times": {"this_property": ["Our DFT code, r²SCAN single point with Bader charges (10 atoms, 432 k-points): 46 s on 4 vCPUs (AMD EPYC)."]}}